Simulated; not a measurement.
{"formula": "Dy3Ir4Ge13", "space_group": "Pm-3n", "property": "orbital make-up of the electronic states", "method": {"name": "r²SCAN, with Löwdin's projections of the states", "program": "our DFT code", "known_error": "In our tests on 61 crystals, our DFT code and VASP agreed within 0.05 eV on a centre and 1 point on a share nine times in ten, but another choice of orbitals often changes a share by 10 to 60% of itself, and typically moves a centre by 0.1 eV, or by 0.3 for an early metal's d and 0.7 for a metal's p."}, "notes": ["Our DFT code projects the states on free atoms' orbitals, made orthogonal by Löwdin's method, and our own script averages over energy, so counts and shares are approximate.", "A shell's centre is the mean energy of the middle 80% of its filled states, over all its element's atoms, and its marks are the means around their 10% and 90% points. Its count includes its share of the bonds, so a formally empty shell has one too.", "Energies are from the Fermi level, and states are counted down to −12 eV, or −17 for Dy 5d, Ge 4s and Ge 4p. A shell may have gaps between its marks, so its centre is a mean and needn't be a level. Weight in a distant band can pull a mark far out, and the centre too.", "Densities of states are of both spins, and are converged to about 5%, except beside narrow peaks and in dips. Those at the Fermi level are averaged over about 0.1 eV, so beside a steep edge they take in its tail.", "The rest of the states lies in shells that aren't named, such as most elements' outer s, or in no orbital, as between the atoms. Most metals' empty p shells aren't projected on, so their neighbours' counts and shares take in part of that weight.", "The d shell of Dy is wide enough to take in part of the neighbours' states, so its weight in the filled states and at the Fermi level can be too high.", "These states are calculated without spin–orbit coupling, which would split Ir 5d.", "The remaining notes are on the crystal's structure and ground state.", "Dy is calculated as trivalent, with its 4f electrons held in the core, so their moment and levels are left out. Its PAW file is pslibrary's, regenerated with an added f projector that was set by agreement with VASP.", "The ground state's values with spin–orbit coupling are our DFT code's without it, plus the changes that VASP finds in r²SCAN, since our DFT code can't add it with our PAW files that hold 4f electrons in the core."], "values": {"filled_shells": {"Dy 5d": {"electrons_per_atom": 2.2, "centre_eV": -3.71, "lower_mark_eV": -9.4, "upper_mark_eV": -0.8}, "Ir 5d": {"electrons_per_atom": 8.0, "centre_eV": -3.75, "lower_mark_eV": -6.2, "upper_mark_eV": -1.7}, "Ge 4s": {"electrons_per_atom": 1.5, "centre_eV": -8.72, "lower_mark_eV": -11.6, "upper_mark_eV": -3.1}, "Ge 4p": {"electrons_per_atom": 2.6, "centre_eV": -3.78, "lower_mark_eV": -8.6, "upper_mark_eV": -0.9}}, "states_at_the_fermi_level_per_eV_per_atom": 0.34, "mean_states_per_eV_per_atom_in_ranges_from_the_fermi_level": {"−1.5 to 0 eV": 0.38, "−0.3 to 0 eV": 0.33, "0 to 0.3 eV": 0.24, "0 to 1.5 eV": 0.28}, "shares_at_the_fermi_level_percent": {"Ge 4p": 55, "Dy 5d": 15, "Ir 5d": 14, "Ge 4s": 9, "the rest": 7}, "states_at_the_fermi_level_per_eV_per_atom_of_its_element": {"Dy 5d": 0.33, "Ir 5d": 0.24, "Ge 4s": 0.047, "Ge 4p": 0.29}}, "structure": {"cell": {"a": 8.974}, "sites": [["Dy", "6c", 0.25, 0, 0.5], ["Ir", "8e", 0.25, 0.25, 0.25], ["Ge", "2a", 0, 0, 0], ["Ge", "24k", 0, 0.1444, 0.3063]], "relaxed_in": "r²SCAN", "starting_structure": "a calculated one from the Materials Project"}, "ground_state": {"method": "r²SCAN", "program": "our DFT code", "energy_above_hull_meV_per_atom": 59, "magnetic_order_without_4f_moments": "none"}, "notes_on_the_results": {"notes": ["Within 1.5 eV of the Fermi level the density of states, per eV and atom and averaged over about 0.1 eV, is highest (0.69) at the lower end of that range. Within 1.5 eV of the Fermi level it is lowest (0.16) at +0.25 eV."]}, "run_times": {"this_property": ["Our DFT code, r²SCAN single point with density of states (40 atoms, 4×4×4 k-mesh, 8×8×8 k-mesh for the density of states): 2.4 min on 16 vCPUs (Intel Xeon)."]}}